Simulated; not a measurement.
{"formula": "Ba3GeO", "space_group": "I4/mcm", "property": "effective masses", "method": {"name": "r²SCAN+rVV10 without spin–orbit coupling or phonons, as the bare bands' conductivity masses, averaged over each edge's carriers at 300 K", "program": "The DFT code and BoltzTraP2 26.3.1", "known_error": "In our tests against HSE06 with spin–orbit coupling, r²SCAN's mean masses were 8% off for the electrons of 12 semiconductors and 13% off for the holes of nine, which were mostly too light."}, "notes": ["A carrier's mass is the harmonic mean over directions.", "The distance to the next band is the least at one k-point, among the states within 0.1 eV of the edge."], "caution": "The crystal's structure or ground state is in some doubt; see the notes after the results.", "values": {"electron_mass_mₑ": 0.2, "electron_masses_by_direction_mₑ": {"in the ab plane": 0.55, "along c": 0.09}, "electron_density_of_states_mass_mₑ": 0.34, "effective_density_of_conduction_states_at_300_K_per_cm3": 4.9e+18, "conduction_bottom_at": "Γ", "distance_to_the_next_conduction_band_eV": 0.01, "hole_mass_mₑ": 0.24, "hole_masses_by_direction_mₑ": {"in the ab plane": 0.51, "along c": 0.12}, "hole_density_of_states_mass_mₑ": 0.58, "effective_density_of_valence_states_at_300_K_per_cm3": 1.1e+19, "valence_top_at": "Γ", "distance_to_the_next_valence_band_eV": 0.0}, "structure": {"cell": {"a": 7.524, "c": 10.747}, "sites": [["Ba", "4a", 0, 0, 0.25], ["Ba", "8h", 0.1987, 0.6987, 0], ["Ge", "4b", 0, 0.5, 0.25], ["O", "4c", 0, 0, 0]], "relaxed_in": "r²SCAN+rVV10", "starting_structure": "a calculated one from the Open Quantum Materials Database"}, "ground_state": {"method": "r²SCAN+rVV10", "program": "dft", "energy_above_hull_meV_per_atom": 9, "magnetic_order": "none"}, "notes_on_the_results": {"notes": ["The remaining notes are on the crystal's structure and ground state.", "The crystal lies 9 meV per atom above another structure of this formula, one from the Materials Project in space group Pnma.", "In r²SCAN+rVV10, a gap as narrow as this crystal's is often half the real one, or less."]}, "run_times": {"this_property": ["r²SCAN+rVV10 single point with band energies (10 atoms, 75 k-points, bands at 27 k-points): 13 s on 4 vCPUs (AMD EPYC).", "r²SCAN+rVV10 single point with band energies, 5 runs (10 atoms, 75 k-points): from 9 s (bands at 84 k-points) to 19 s (bands at 320 k-points) on 16 vCPUs (AMD EPYC), summing to 65 s.", "BoltzTraP2, band interpolation and Boltzmann transport (10 atoms, 9 bands, 382 irreducible k-points): 10 s on 4 vCPUs (Intel Xeon).", "Together these used 19 vCPU-minutes."]}}